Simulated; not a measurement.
{"film": "amorphous Ga–Zn oxide (Ga:Zn = 1:2)", "defect": "an oxygen vacancy", "method": "Plane-wave PAW DFT in VASP 6.6.1, with the potentials In_d, Ga_d_GW, Zn, O and H, at 450 eV, in a periodic amorphous cell of about 72 metal atoms, made self-consistent at the one k-point (¼, ¼, ¼). Each run begins with a rough one in PBEsol, which in a charged cell gives a BRMIX warning, as it starts from neutral atoms. Every run is a single point at a structure that r²SCAN relaxed in our DFT code, in a cell that a learned potential had quenched. A defect's structure is a minimum from a search about one site. It needn't be the lowest there, nor its charge the stable one. The cell has one defect for about 100 O, and a uniform background cancels any charge. Its O are matched to the perfect film's by the least movement, which also names any vacant site, and a distance from the defect is from the nearest of that site and its H. r²SCAN and LAK are meta-GGAs, and HSE06 is a screened hybrid. A quadrupole coupling, as NMR sees it, is C_Q = eQV_zz/h, where V_zz is the largest principal value in size of the electric field gradient at the nucleus, with the atoms at rest and no spin. η is that tensor's asymmetry, from 0 to 1, and near 1 the sign of C_Q means little. Q is 2.85783 for ²H, −25.58 for ¹⁷O, 772 for ¹¹⁵In, 107 for ⁷¹Ga and 122 for ⁶⁷Zn, in mb (Pyykkö, Mol. Phys. 116, 1328, 2018), the last good to 8%. The cores are frozen, so their polarisation is left out. The atoms described are any H, any hydroxyl's O, the nearest metal to any H on metal and, where electrons are trapped, the nearby metal or pair of metals whose spheres gain most s electrons in r²SCAN. Beside an H, those must also match the metals that hold the electrons in our DFT code. If that leaves no O or no metal, the most changed one is added, which is that within 4 Å whose 1s level the defect moves most, up or down. In, Ga and Zn count as bonded to O within 2.65, 2.35 and 2.5 Å, and to H within 2.45, 2.2 and 2.25, and H to O within 1.3.", "film's_making": "The film is modelled by 7 cubic, periodic and stoichiometric cells of 156 atoms, with no surface and no hydrogen of their own. A learned potential cooled each from a melt, at 30 K/ps from 1,900 to 700 K, at no pressure. Most compositions were cooled more slowly, but those like this one then tend to crystallise. 1 more of this film's cells was dropped for beginning to crystallise. r²SCAN relaxed the cells to zero pressure, though a cube keeps a shear stress of about 1 GPa, and aged them: it put a vacancy (neutral, and +2) or a proton at each O, or a hydride beside each metal atom, relaxed, undid that and relaxed again, and kept any form that was over 0.04 eV lower with no O–O or metal–metal bond. A wider search can still find lower ones. A sputtered or ALD film isn't made so, and its structure may differ.", "known_errors": "Against PySCF's r²SCAN with all electrons in 11 small molecules, the gradients at In, Ga and Zn were on average 10 to 12% too small with the usual potentials, and 2 to 4% with semicore ones, which free the next s and p shells. With either they were about 4% too small at O, and 3% too large at H. In four cells of amorphous InGaZnO₄, semicore potentials raised In's by 10%, Ga's by 9% and Zn's by 4%. No value here is corrected for that. In five defects' cells with the usual potentials, a cutoff of 600 eV or four k-points moved an element's in r²SCAN by under 1% on average. No larger cell was tried, and no second code has repeated a film.", "lab_check": "Against seven measured couplings of Zn, Ga and O in crystalline oxides and hydroxides, r²SCAN's median miss was 20%, which misses our bar of 15%, LAK's 20% and HSE06's 18%. r²SCAN's were 20 to 26% too small at three Ga, 43% at the one Zn, and up to 17% too large at three O. With semicore potentials, which we tried afterwards, its median miss was 18%. We found none at In or H, or in a film.", "series": "Quadrupole couplings: oxygen vacancies in amorphous Ga–Zn oxide (Ga:Zn = 1:2)", "cell": {"name": "cell 1, site 108", "atoms_with_no_defect": "Ga24 Zn48 O84", "side_Å": 12.56, "film's_density_g/cm³": 5.14}, "charge": "+2", "metals_about_the_vacant_site_in_the_perfect_film": "GaZn2", "atoms_within_4_Å_of_the_defect_or_described_below,_by_their_numbers_in_this_cell,_xyz_in_Å": "the vacant site: 0.00 0.00 0.00; Zn 62: -1.86 -0.36 -0.99; O 154: -0.54 -0.11 -2.43; Ga 5: 0.16 -2.50 0.28; Zn 57: 0.77 -0.16 2.42; Ga 22: 1.21 -0.68 -2.18; O 117: -1.47 -2.10 -0.40; O 137: 1.28 -1.73 1.52; O 136: -1.15 0.07 2.50; O 110: 2.33 0.50 -1.37; O 144: 1.17 -2.33 -1.31; O 109: -3.34 0.54 -0.54; O 113: -1.52 2.51 -1.89; O 74: -0.93 2.98 1.68; Ga 12: -0.68 1.57 -3.23; O 78: 1.37 1.71 2.98; Ga 21: -1.61 1.79 2.89; Ga 2: 3.90 0.02 -0.48", "nuclei": [{"nucleus": "¹⁷O of atom 137", "is": "the most changed O within 4 Å", "neighbours_(and_how_many_O_each_metal_has)": "Ga at 1.84 Å (4 O), Zn at 1.87 Å (4 O), Zn at 1.99 Å (4 O)", "from_the_defect_Å": 2.63, "in_the_perfect_film": "Ga at 1.85 Å (4 O), Zn at 1.92 Å (4 O), Zn at 1.94 Å (4 O)", "moved_from_there_Å": 0.28, "in_the_perfect_film_in_r²SCAN": {"C_Q_MHz": 4.95, "η": 0.5}, "C_Q_MHz": {"r²SCAN": 5.36, "LAK": 5.08, "HSE06": 5.47}, "η": {"r²SCAN": 0.42, "LAK": 0.42, "HSE06": 0.44}}, {"nucleus": "⁶⁷Zn of atom 57", "is": "the most changed metal within 4 Å", "neighbours": "O at 1.87, 1.93, 2.04 and 2.14 Å; nearest metal Ga at 2.83 Å", "from_the_defect_Å": 2.54, "in_the_perfect_film": "O at 1.94, 1.97, 1.98 and 2.05 Å; nearest metal Ga at 3.01 Å", "moved_from_there_Å": 0.6, "in_the_perfect_film_in_r²SCAN": {"C_Q_MHz": -13.8, "η": 0.79}, "C_Q_MHz": {"r²SCAN": 28.0, "LAK": 28.5, "HSE06": 28.6}, "η": {"r²SCAN": 0.82, "LAK": 0.81, "HSE06": 0.86}}], "other_atoms_within_4_Å": {"columns": "the atom (and its neighbours), its distance from the defect in Å, C_Q in MHz in the perfect film in r²SCAN, the same here in r²SCAN, LAK and HSE06, and η here in r²SCAN", "rows": ["Zn 62 (3 O) 2.13 54.6 54.4 55.1 55.1 0.60", "O 154 (Ga2Zn, was Ga3) 2.50 4.32 4.19 3.87 4.34 0.41", "Ga 5 (4 O) 2.53 -21.9 20.4 -20.3 -21.4 1.00", "Ga 22 (4 O) 2.59 -10.1 -12.8 -12.8 -13.3 0.85", "O 117 (GaZn2) 2.59 3.68 4.33 4.11 4.43 0.77", "O 136 (Ga2Zn) 2.75 4.60 4.33 4.01 4.51 0.49", "O 110 (Ga2Zn) 2.75 6.06 5.12 4.75 5.31 0.60", "O 144 (Ga2Zn2, was Ga2Zn) 2.92 -3.31 -3.86 -3.74 -3.98 0.59", "O 109 (Zn3) 3.43 2.85 -3.29 -3.01 3.44 0.99", "O 113 (Ga2Zn) 3.49 4.85 4.63 4.24 4.82 0.18", "O 74 (Ga2Zn) 3.54 4.88 4.87 4.54 5.06 0.42", "Ga 12 (4 O) 3.65 11.4 13.7 13.5 14.1 0.85", "O 78 (GaZn3) 3.70 -2.43 -2.14 -2.17 -2.19 0.91", "Ga 21 (4 O) 3.76 11.3 8.8 8.6 9.1 0.78", "Ga 2 (4 O) 3.93 -9.7 -10.6 -10.5 -11.0 0.47"]}, "run_times": ["r²SCAN ground state, with core levels and field gradients, in VASP, 2 runs (155 to 156 atoms): 458 to 576 s each on 16 vCPUs (AMD EPYC).", "LAK ground state, with core levels and field gradients, in VASP (155 atoms): 497 s on 16 vCPUs (AMD EPYC).", "HSE06 ground state, with core levels and field gradients, in VASP (155 atoms): 3,299 s on 16 vCPUs (Intel Xeon)."]}